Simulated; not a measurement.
{"material": "Y on InAlP₂(110)", "family": "semiconductors under one contact", "design": {"semiconductor": "InAlP2", "face": "(110)", "contact": "Y"}, "name": "Y on InAlP₂(110)", "semiconductor": "InAlP2", "semiconductor_face": "(110)", "contact": "Y", "contact_structure": "hcp", "contact_space_group": "P6_3/mmc", "spin": "none, so any magnetic order is left out", "terminating_element": null, "segregated_element": null, "method": "Periodic cells of alternating semiconductor and contact, each with two interfaces and its own orientation of the contact, which takes the strain. The learned potential PET-MAD chose each cell's endings and arrangement. Our DFT code then relaxed all but the semiconductor's middle in r²SCAN (PAW, 480 eV). A barrier joins r²SCAN's Fermi level to the bulk's HSE06 band edges through the electrostatic potential in that middle, with spin–orbit coupling in the valence edge. It and the interface energy are means of the cell's two interfaces. The interface energy is against the bulk semiconductor and the strained contact, whose strain energy is the learned potential's, at the chemical potentials given, which are in the middle of any range that is left free, and against the pure element for any added atoms. That with no reservoir has each cell at the potentials that favour it least, of those that the two crystals allow with the difference between the two mixed elements held as given. A relaxation has settled once its forces are under 0.12 eV/Å and the next step promises under 0.03 eV, or once they are under 0.35 eV/Å and two steps have gained under 0.03 eV.", "check_against_measurements": {"summary": "The calculated electron barriers were compared with 84 published values, for cleanly laid metals and a few silicides on 16 semiconductors, and their difference between two semiconductors under one contact was 0.42 eV off (root mean square), or 0.38 eV without two partly finished cases. Diamond, SiC, GaN and ZnO were then set aside, as their barriers had been 0.6 to 1.2 eV off in separate checks of changing the contact, and on the other eleven it was 0.30 eV off, against 0.58 eV for predicting none, with barriers that were 0.16 eV too low on average, and nearly 0.4 eV on ZnS, ZnTe and CdTe. The difference between two contacts on one III–V crystal was worse than predicting none, and so was that between two nitrides or other such compounds on Si or Ge. On Ge, counting a later comparison, six of the seven contacts that were calculated under 0.35 eV measure 0.49 to 0.60. The ordered alloys, InAs, GaSb, AlSb, AlP, BP, BAs, BeTe, CdSe, the polar faces of CdS, compound contacts on any of these but Si and Ge, hole barriers, interface energies and the effect of changing the face are unchecked.", "properties": {"electron barrier": {"bar": "missed, with an error in a change of 0.42 eV, against a bar of 0.40 and 1.50 for predicting no change, once two partly finished cases are counted", "least_change_taken_as_resolved": "0.45 eV"}}, "failed": {"a barrier's change between two contacts on one III–V crystal": "an error in a change of 0.22 eV, against a bar of 0.40 and 0.17 for predicting no change", "a barrier's change between two nitrides or other such compounds on Si or Ge": "an error in a change of 0.36 eV, against a bar of 0.40 and 0.26 for predicting no change"}}, "notes": ["every interface is clean and at 0 K; the search lets the outer 3 to 4 Å of each crystal mix, which for a reactive metal can take up most or all of the contact, as that may be only 11 Å thick", "the search is short and can miss the lowest arrangement, and the barriers have no image lowering or band bending", "the k-mesh is shifted to leave out the zone's centre, so states at a band's very edge aren't sampled; a negative barrier means that the Fermi level lies in the band, and its size is rough", "VASP supplied the band edges' small steps from the k-mesh to the true extrema, and the spin–orbit shift", "the two mixed elements' chemical potentials differ as the energies of formation of InP and AlP do, or as nearly as the contact allows", "InAlP₂ is an ordered crystal, which stands for the alloy with equal parts"], "caution": "Some of these results are doubtful; see the notes after them.", "electron_barrier_eV": 1.02, "hole_barrier_eV": 1.22, "hse06_band_gap_eV": 2.23, "interface_energy_J_per_m2": -2.89, "interface_energy_with_no_reservoir_J_per_m2": -2.66, "values_are": "means over the cells", "cells_without_a_result": 0, "barrier_standard_error_eV": 0.14, "barrier_standard_error_is": "from the 0.14 eV by which such a contact's cells usually scatter", "chemical_potentials_against_the_elements_eV": {"In": -0.36, "Al": -1.1, "P": -0.36, "Y": 0.0}, "cells": [{"contact_face": "(0001)", "contact_strains_percent": [3.1, -5.7], "area_angstrom2": 114.2, "formula": "Al33In35P77Y50", "electron_barrier_eV": 1.02, "hole_barrier_eV": 1.22, "interface_energy_J_per_m2": -2.89, "k_mesh": [4, 2, 1], "largest_force_eV_per_angstrom": 0.051, "relaxation_settled": true, "thickest_mixed_layer_angstrom": 5.0, "contact_atoms": 50, "contact_atoms_over_3.6_angstrom_from_the_semiconductors": 10, "structure_from_the_learned_potential": {"lattice_angstrom": [[-8.024, 5.692, 0.0], [-4.012, -11.384, 0.0], [2.481, 3.062, 42.006]], "species": ["Y", "Y", "Y", "Y", "Y", "Y", "Y", "Y", "Y", "Y", "P", "P", "P", "P", "P", "P", "In", "Y", "Y", "Y", "Y", "Y", "Y", "Y", "Al", "P", "Y", "In", "Y", "P", "P", "In", "In", "Y", "P", "P", "In", "P", "Al", "P", "P", "Al", "Al", "P", "Al", "P", "Al", "In", "In", "In", "P", "In", "In", "P", "P", "P", "P", "Al", "P", "Al", "P", "Al", "P", "Al", "P", "Al", "P", "In", "In", "In", "In", "In", "P", "P", "P", "P", "P", "Al", "P", "Al", "P", "Al", "P", "Al", "P", "Al", "P", "In", "In", "In", "In", "In", "P", "P", "P", "P", "P", "Al", "P", "Al", "P", "Al", "P", "Al", "P", "Al", "P", "In", "In", "In", "In", "In", "P", "P", "P", "P", "P", "Al", "P", "Al", "P", "Al", "P", "Al", "P", "Al", "P", "P", "P", "P", "P", "P", "In", "In", "In", "In", "In", "Al", "Al", "Al", "Al", "Al", "P", "P", "P", "P", "P", "P", "Y", "P", "Y", "Y", "In", "In", "Al", "In", "In", "P", "In", "Al", "P", "Y", "Y", "Y", "Y", "Y", "Y", "Y", "P", "P", "P", "P", "P", "P", "P", "Y", "Y", "Y", "Y", "Y", "Y", "Y", "Y", "Y", "Y", "Y", "Y", "Y", "Y", "Y", "Y", "Y", "Y", "Y", "Y"], "cartesian_positions_angstrom": [[-2.7, -5.746, -18.101], [-9.814, -3.361, -18.007], [-6.012, -4.413, -18.037], [-7.044, -1.133, -18.015], [-7.934, 2.126, -17.938], [-5.519, -7.995, -17.95], [-3.174, -2.417, -17.955], [-3.963, 0.873, -17.767], [-0.355, 0.059, -17.736], [-8.897, -6.757, -17.498], [-5.804, 2.16, -16.268], [-5.222, -2.039, -16.099], [-1.882, 1.462, -15.91], [-6.406, -6.21, -15.807], [-10.27, -5.07, -15.699], [-1.669, -3.418, -15.657], [-9.163, -0.748, -15.616], [-7.76, -3.674, -15.265], [-3.689, -8.258, -15.038], [-4.22, -4.326, -14.846], [-7.435, 3.776, -14.81], [-3.836, 2.89, -14.614], [-2.666, -0.878, -14.632], [-6.263, -0.063, -14.391], [-6.328, -5.969, -13.354], [-4.04, 0.667, -12.919], [-9.523, 1.09, -12.86], [-9.432, -2.259, -12.911], [-9.782, -5.378, -12.766], [-4.037, -6.436, -12.627], [-0.422, -0.572, -12.53], [-6.459, -3.238, -12.405], [-6.202, 2.333, -12.246], [-5.658, -9.294, -12.213], [-7.78, -7.228, -11.956], [-7.608, -0.77, -11.96], [-3.683, -2.116, -11.837], [-10.0, -4.451, -10.215], [-3.985, -5.642, -10.235], [-1.997, -4.295, -10.16], [-6.018, -4.347, -10.105], [-8.057, 5.616, -10.106], [-7.946, -5.747, -9.994], [-5.942, 1.347, -9.913], [-4.001, -0.095, -10.0], [-2.007, 1.207, -9.794], [-7.982, 0.12, -9.834], [-10.056, -2.91, -8.114], [-2.027, -2.843, -8.045], [-6.021, -2.851, -8.035], [-3.978, -6.945, -8.155], [-5.965, -8.485, -7.964], [-5.982, 2.899, -7.967], [-8.013, 4.373, -8.056], [-7.983, -6.976, -7.986], [-8.058, -1.344, -7.987], [-4.034, -1.316, -7.952], [-8.024, -5.692, -6.018], [-6.018, 1.294, -6.018], [-8.024, 0.0, -6.018], [-10.03, -4.398, -6.018], [-4.012, -5.692, -6.018], [-2.006, 1.294, -6.018], [-4.012, 0.0, -6.018], [-6.018, -4.398, -6.018], [-12.035, -5.692, -6.018], [-2.006, -4.398, -6.018], [-6.018, 2.846, -4.012], [-10.03, -2.846, -4.012], [-6.018, -8.538, -4.012], [-6.018, -2.846, -4.012], [-2.006, -2.846, -4.012], [-8.024, -6.986, -4.012], [-8.024, -1.294, -4.012], [-4.012, -6.986, -4.012], [-4.012, -1.294, -4.012], [-8.024, 4.398, -4.012], [-8.024, -5.692, -2.006], [-6.018, 1.294, -2.006], [-8.024, 0.0, -2.006], [-10.03, -4.398, -2.006], [-4.012, -5.692, -2.006], [-2.006, 1.294, -2.006], [-4.012, 0.0, -2.006], [-6.018, -4.398, -2.006], [-12.035, -5.692, -2.006], [-2.006, -4.398, -2.006], [-6.018, 2.846, 0.0], [-10.03, -2.846, 0.0], [-6.018, -8.538, 0.0], [-6.018, -2.846, 0.0], [-2.006, -2.846, 0.0], [-8.024, -6.986, 0.0], [-8.024, -1.294, 0.0], [-4.012, -6.986, 0.0], [-4.012, -1.294, 0.0], [-8.024, 4.398, 0.0], [-8.024, -5.692, 2.006], [-6.018, 1.294, 2.006], [-8.024, 0.0, 2.006], [-10.03, -4.398, 2.006], [-4.012, -5.692, 2.006], [-2.006, 1.294, 2.006], [-4.012, 0.0, 2.006], [-6.018, -4.398, 2.006], [-12.035, -5.692, 2.006], [-2.006, -4.398, 2.006], [-6.018, 2.846, 4.012], [-10.03, -2.846, 4.012], [-6.018, -8.538, 4.012], [-6.018, -2.846, 4.012], [-2.006, -2.846, 4.012], [-8.024, -6.986, 4.012], [-8.024, -1.294, 4.012], [-4.012, -6.986, 4.012], [-4.012, -1.294, 4.012], [-8.024, 4.398, 4.012], [-8.024, -5.692, 6.018], [-6.018, 1.294, 6.018], [-8.024, 0.0, 6.018], [-10.03, -4.398, 6.018], [-4.012, -5.692, 6.018], [-2.006, 1.294, 6.018], [-4.012, 0.0, 6.018], [-6.018, -4.398, 6.018], [-12.035, -5.692, 6.018], [-2.006, -4.398, 6.018], [-8.03, 4.228, 7.792], [-7.992, -7.022, 8.005], [-3.99, -7.015, 8.014], [-4.064, -1.294, 8.049], [-8.042, -1.237, 8.048], [-2.081, -2.882, 8.034], [-5.957, 2.813, 8.033], [-5.991, -8.591, 8.092], [-6.087, -2.856, 8.106], [-9.992, -2.879, 8.122], [-7.899, 5.664, 9.57], [-4.181, 0.202, 9.911], [-4.029, -5.72, 10.016], [-8.048, 0.08, 10.06], [-8.032, -5.887, 10.109], [-1.946, 1.15, 10.14], [-6.087, -4.463, 10.123], [-10.008, -4.41, 10.162], [-2.075, -4.276, 10.196], [-6.09, 1.514, 10.187], [-7.591, 4.39, 11.49], [-2.397, -1.628, 11.49], [-3.978, -7.083, 11.95], [-4.061, -9.852, 12.19], [-5.405, 3.196, 12.384], [-6.532, -7.29, 12.359], [-8.052, -1.264, 12.455], [-6.109, -4.349, 12.503], [-5.104, -0.235, 12.626], [-1.784, -4.568, 12.934], [-4.377, -2.84, 13.161], [-9.045, -3.962, 13.407], [-8.235, 3.412, 13.496], [-1.517, -0.325, 13.93], [-3.417, -6.705, 14.667], [-6.803, 1.183, 14.964], [-3.014, 1.586, 15.058], [-6.519, -2.47, 15.07], [-7.22, -6.125, 15.192], [-2.774, -2.434, 15.331], [-11.059, -5.552, 15.354], [-5.327, 3.46, 15.88], [-8.994, -0.887, 16.093], [-4.502, -8.864, 16.104], [-4.901, -4.884, 16.257], [-4.932, -0.412, 16.326], [-8.604, -4.154, 16.304], [-9.042, 1.312, 16.441], [-10.224, -2.703, 17.946], [-7.267, -0.368, 18.195], [-4.578, 1.821, 18.154], [-5.571, -7.236, 18.159], [-7.915, 3.158, 18.055], [-2.916, -4.91, 18.271], [-6.56, -3.956, 18.322], [-9.188, -6.127, 18.277], [-0.949, 0.723, 18.279], [-3.778, -1.521, 18.582], [-1.556, -1.236, 21.135], [-6.116, 3.294, 21.091], [-6.492, -9.259, 21.096], [-8.902, 1.048, 21.141], [-5.308, -0.062, 21.182], [-3.612, -7.005, 21.138], [-8.056, -2.422, 21.174], [-4.518, -3.541, 21.28], [-10.808, -4.639, 21.09], [-7.174, -5.879, 21.297]]}, "structure_relaxed_in_r2scan": {"lattice_angstrom": [[-8.024, 5.692, 0.0], [-4.012, -11.384, 0.0], [2.486, 3.038, 42.027]], "species": ["Y", "Y", "Y", "Y", "Y", "Y", "Y", "Y", "Y", "Y", "P", "P", "P", "P", "P", "P", "In", "Y", "Y", "Y", "Y", "Y", "Y", "Y", "Al", "P", "Y", "In", "Y", "P", "P", "In", "In", "Y", "P", "P", "In", "P", "Al", "P", "P", "Al", "Al", "P", "Al", "P", "Al", "In", "In", "In", "P", "In", "In", "P", "P", "P", "P", "Al", "P", "Al", "P", "Al", "P", "Al", "P", "Al", "P", "In", "In", "In", "In", "In", "P", "P", "P", "P", "P", "Al", "P", "Al", "P", "Al", "P", "Al", "P", "Al", "P", "In", "In", "In", "In", "In", "P", "P", "P", "P", "P", "Al", "P", "Al", "P", "Al", "P", "Al", "P", "Al", "P", "In", "In", "In", "In", "In", "P", "P", "P", "P", "P", "Al", "P", "Al", "P", "Al", "P", "Al", "P", "Al", "P", "P", "P", "P", "P", "P", "In", "In", "In", "In", "In", "Al", "Al", "Al", "Al", "Al", "P", "P", "P", "P", "P", "P", "Y", "P", "Y", "Y", "In", "In", "Al", "In", "In", "P", "In", "Al", "P", "Y", "Y", "Y", "Y", "Y", "Y", "Y", "P", "P", "P", "P", "P", "P", "P", "Y", "Y", "Y", "Y", "Y", "Y", "Y", "Y", "Y", "Y", "Y", "Y", "Y", "Y", "Y", "Y", "Y", "Y", "Y", "Y"], "cartesian_positions_angstrom": [[-2.642, -5.676, -18.012], [-9.776, -3.366, -17.966], [-6.064, -4.416, -18.043], [-7.036, -1.112, -17.989], [-7.91, 2.195, -17.922], [-5.511, -7.94, -17.932], [-3.207, -2.369, -17.974], [-4.034, 0.943, -17.832], [-0.359, 0.1, -17.751], [-8.891, -6.78, -17.525], [-5.816, 2.179, -16.208], [-5.177, -1.934, -16.075], [-1.96, 1.473, -16.029], [-6.361, -6.156, -15.779], [-10.291, -5.126, -15.746], [-1.689, -3.389, -15.7], [-9.228, -0.969, -15.591], [-7.818, -3.775, -15.159], [-3.752, -8.604, -14.868], [-4.244, -4.236, -14.787], [-7.475, 3.759, -14.759], [-3.793, 2.92, -14.624], [-2.684, -0.806, -14.65], [-6.304, -0.044, -14.413], [-6.284, -5.992, -13.318], [-4.089, 0.719, -12.949], [-9.56, 0.87, -12.902], [-9.481, -2.425, -12.766], [-9.762, -5.506, -12.721], [-4.022, -6.495, -12.56], [-0.453, -0.324, -12.638], [-6.351, -3.209, -12.405], [-6.18, 2.371, -12.259], [-5.76, -9.211, -12.076], [-7.733, -7.211, -11.903], [-7.628, -0.861, -11.958], [-3.487, -2.167, -11.83], [-9.977, -4.424, -10.214], [-4.002, -5.634, -10.205], [-2.005, -4.298, -10.171], [-6.023, -4.346, -10.095], [-8.058, 5.683, -10.141], [-7.935, -5.728, -9.963], [-5.945, 1.319, -9.94], [-4.011, -0.158, -10.038], [-2.031, 1.155, -9.713], [-7.98, 0.114, -9.857], [-10.051, -2.899, -8.098], [-2.019, -2.839, -8.046], [-6.018, -2.85, -8.034], [-3.978, -6.944, -8.137], [-5.983, -8.467, -7.951], [-6.002, 2.873, -7.988], [-8.01, 4.388, -8.092], [-8.011, -6.984, -7.978], [-8.052, -1.332, -7.992], [-4.036, -1.323, -7.946], [-8.024, -5.692, -6.018], [-6.018, 1.294, -6.018], [-8.024, 0.0, -6.018], [-10.03, -4.398, -6.018], [-4.012, -5.692, -6.018], [-2.006, 1.294, -6.018], [-4.012, 0.0, -6.018], [-6.018, -4.398, -6.018], [-12.035, -5.692, -6.018], [-2.006, -4.398, -6.018], [-6.018, 2.846, -4.012], [-10.03, -2.846, -4.012], [-6.018, -8.538, -4.012], [-6.018, -2.846, -4.012], [-2.006, -2.846, -4.012], [-8.024, -6.986, -4.012], [-8.024, -1.294, -4.012], [-4.012, -6.986, -4.012], [-4.012, -1.294, -4.012], [-8.024, 4.398, -4.012], [-8.024, -5.692, -2.006], [-6.018, 1.294, -2.006], [-8.024, 0.0, -2.006], [-10.03, -4.398, -2.006], [-4.012, -5.692, -2.006], [-2.006, 1.294, -2.006], [-4.012, 0.0, -2.006], [-6.018, -4.398, -2.006], [-12.035, -5.692, -2.006], [-2.006, -4.398, -2.006], [-6.018, 2.846, 0.0], [-10.03, -2.846, 0.0], [-6.018, -8.538, 0.0], [-6.018, -2.846, 0.0], [-2.006, -2.846, 0.0], [-8.024, -6.986, 0.0], [-8.024, -1.294, 0.0], [-4.012, -6.986, 0.0], [-4.012, -1.294, 0.0], [-8.024, 4.398, 0.0], [-8.024, -5.692, 2.006], [-6.018, 1.294, 2.006], [-8.024, 0.0, 2.006], [-10.03, -4.398, 2.006], [-4.012, -5.692, 2.006], [-2.006, 1.294, 2.006], [-4.012, 0.0, 2.006], [-6.018, -4.398, 2.006], [-12.035, -5.692, 2.006], [-2.006, -4.398, 2.006], [-6.018, 2.846, 4.012], [-10.03, -2.846, 4.012], [-6.018, -8.538, 4.012], [-6.018, -2.846, 4.012], [-2.006, -2.846, 4.012], [-8.024, -6.986, 4.012], [-8.024, -1.294, 4.012], [-4.012, -6.986, 4.012], [-4.012, -1.294, 4.012], [-8.024, 4.398, 4.012], [-8.024, -5.692, 6.018], [-6.018, 1.294, 6.018], [-8.024, 0.0, 6.018], [-10.03, -4.398, 6.018], [-4.012, -5.692, 6.018], [-2.006, 1.294, 6.018], [-4.012, 0.0, 6.018], [-6.018, -4.398, 6.018], [-12.035, -5.692, 6.018], [-2.006, -4.398, 6.018], [-8.038, 4.228, 7.788], [-7.995, -7.031, 7.992], [-3.998, -7.007, 8.01], [-4.07, -1.296, 8.052], [-8.033, -1.244, 8.045], [-2.088, -2.881, 8.03], [-5.968, 2.816, 8.024], [-5.99, -8.595, 8.089], [-6.08, -2.871, 8.118], [-9.992, -2.863, 8.116], [-7.9, 5.663, 9.556], [-4.201, 0.164, 9.942], [-4.04, -5.729, 10.022], [-8.055, 0.056, 10.063], [-8.04, -5.876, 10.068], [-1.957, 1.135, 10.106], [-6.096, -4.468, 10.146], [-10.007, -4.4, 10.141], [-2.074, -4.298, 10.195], [-6.095, 1.489, 10.159], [-7.542, 4.384, 11.471], [-2.378, -1.624, 11.453], [-3.956, -7.154, 11.897], [-4.073, -9.874, 12.148], [-5.37, 3.14, 12.337], [-6.475, -7.231, 12.37], [-7.993, -1.212, 12.502], [-6.19, -4.317, 12.525], [-5.041, -0.208, 12.716], [-1.906, -4.524, 12.91], [-4.374, -2.87, 13.168], [-9.082, -3.807, 13.437], [-8.232, 3.411, 13.464], [-1.493, -0.29, 13.91], [-3.424, -6.724, 14.622], [-6.777, 1.22, 15.024], [-2.998, 1.601, 15.067], [-6.532, -2.445, 15.125], [-7.234, -6.039, 15.114], [-2.777, -2.37, 15.303], [-11.059, -5.535, 15.333], [-5.266, 3.486, 15.936], [-9.01, -0.76, 16.111], [-4.462, -8.864, 16.16], [-4.928, -4.92, 16.274], [-4.899, -0.409, 16.352], [-8.618, -4.128, 16.288], [-9.051, 1.415, 16.496], [-10.166, -2.64, 17.935], [-7.28, -0.307, 18.22], [-4.59, 1.853, 18.18], [-5.571, -7.218, 18.119], [-7.834, 3.211, 18.05], [-2.938, -4.879, 18.28], [-6.528, -3.921, 18.347], [-9.175, -6.073, 18.273], [-0.882, 0.732, 18.357], [-3.729, -1.476, 18.619], [-1.552, -1.32, 21.194], [-6.087, 3.312, 21.132], [-6.493, -9.346, 21.109], [-8.906, 1.008, 21.203], [-5.319, -0.082, 21.236], [-3.616, -7.039, 21.096], [-8.054, -2.449, 21.172], [-4.553, -3.582, 21.298], [-10.781, -4.649, 21.165], [-7.163, -5.935, 21.25]]}}], "notes_on_the_results": {"notes": ["in cell 1 the two interfaces together are rich in the semiconductor's anions, as the search could choose among a face's endings and add atoms; a real contact with fewer to draw on could have another barrier", "in its cell the two crystals have mixed, so the interface isn't abrupt: the barrier there is that of the mixed layer found, and not of the contact's own crystal and face, and the interface energy includes the heat of that reaction, as far as this thin cell and short search let it go", "the search could add or remove atoms at the chemical potentials given, as if from a reservoir, and the interface energy includes what that gained; had the two crystals been their only source, with pure elements left over or the alloy's proportions shifted, the same cells would give −2.66 J/m², or less if those elements reacted in turn"]}, "run_times": ["structure search with the learned potential PET-MAD, 2 runs (180 to 195 atoms): 581 to 875 s each on 16 vCPUs (AMD EPYC, Intel Xeon).", "r²SCAN relaxation in our DFT code (195 atoms): 350 s on 16 vCPUs (AMD EPYC).", "r²SCAN single point in our DFT code (195 atoms): 403 s on 60 vCPUs (AMD EPYC)."]}